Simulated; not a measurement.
{"formula": "PbCdZnF6", "space_group": "P-31c", "property": "spin–orbit splittings at the band edges", "method": {"name": "r²SCAN with spin–orbit coupling", "program": "dft", "known_error": "In our tests on 11 semiconductors with no atom heavier than tellurium, r²SCAN's split-off energies were typically 5% under the measured ones (in Carrier and Wei, arXiv:cond-mat/0403409), while its gaps are usually too narrow, and its spin splittings have had only one test against measurement (Sakano et al., arXiv:1205.3005)."}, "notes": ["The bands, and so the gap, were made self-consistent with spin–orbit coupling, with no atom moved.", "The crystal has an inversion, which with time reversal keeps every level twofold, so no band's spins are split.", "The remaining notes are on the crystal's structure and ground state.", "Without spin–orbit coupling, the gap in r²SCAN of a halide of Tl or Pb is typically about 10% too narrow.", "With spin–orbit coupling a gap in r²SCAN is usually too narrow, so it needn't be nearer the real one than the gap without."], "values": {"r²SCAN_gap_without_the_coupling_eV": 4.1, "r²SCAN_gap_with_the_coupling_eV": 3.89, "valence_top_at": "H", "conduction_bottom_at": "Γ", "valence_spin_splitting_meV": 0, "valence_spin_splitting_coefficient_α_eV_Å": 0, "conduction_spin_splitting_meV": 0, "conduction_spin_splitting_coefficient_α_eV_Å": 0}, "structure": {"cell": {"a": 5.618, "c": 10.244}, "sites": [["Pb", "2b", 0, 0, 0], ["Cd", "2c", "1/3", "2/3", 0.25], ["Zn", "2d", "2/3", "1/3", 0.25], ["F", "12i", 0.0263, 0.371, 0.6399]], "relaxed_in": "r²SCAN", "starting_structure": "a calculated one from the Alexandria database"}, "ground_state": {"method": "r²SCAN", "program": "dft", "energy_above_hull_meV_per_atom": 42, "magnetic_order": "none"}, "notes_on_the_results": {"notes": ["Without the coupling, neither edge is a threefold level that lies clear of the other bands, so no split-off energy is given."]}, "run_times": {"this_property": ["r²SCAN+SOC single point with band energies (18 atoms, 48 k-points, with a search for the band edges over many further k-points): 17 s on 16 vCPUs (Intel Xeon)."]}}